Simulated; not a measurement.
{"formula": "LaPd2Al9", "space_group": "I4_1/amd", "property": "orbital make-up of the electronic states", "method": {"name": "r²SCAN, with Löwdin's projections of the states", "program": "our DFT code", "known_error": "In our tests on 61 crystals, our DFT code and VASP agreed within 0.05 eV on a centre and 1 point on a share nine times in ten, but another choice of orbitals often changes a share by 10 to 60% of itself, and typically moves a centre by 0.1 eV, or by 0.3 for an early metal's d and 0.7 for a metal's p."}, "notes": ["Our DFT code projects the states on free atoms' orbitals, made orthogonal by Löwdin's method, and our own script averages over energy, so counts and shares are approximate.", "A shell's centre is the mean energy of the middle 80% of its filled states, over all its element's atoms, and its marks are the means around their 10% and 90% points. Its count includes its share of the bonds, so a formally empty shell has one too.", "Energies are from the Fermi level, and states are counted down to −12 eV, or −17 for La 5d and Al 3p. A shell may have gaps between its marks, so its centre is a mean and needn't be a level. Weight in a distant band can pull a mark far out, and the centre too.", "Densities of states are of both spins, and are converged to about 5%, except beside narrow peaks and in dips. Those at the Fermi level are averaged over about 0.1 eV, so beside a steep edge they take in its tail.", "The rest of the states lies in shells that aren't named, such as most elements' outer s, or in no orbital, as between the atoms. Most metals' empty p shells aren't projected on, so their neighbours' counts and shares take in part of that weight.", "The d shell of La is wide enough to take in part of the neighbours' states, so its weight in the filled states and at the Fermi level can be too high.", "The f shell of La is empty in the free atom, so its count is mixed in from other states, and its weight in the filled states and at the Fermi level depends much on the projection."], "values": {"filled_shells": {"La 5d": {"electrons_per_atom": 2.3, "centre_eV": -2.71, "lower_mark_eV": -6.7, "upper_mark_eV": -0.4}, "La 4f": {"electrons_per_atom": 0.2, "centre_eV": -1.25, "lower_mark_eV": -4.4, "upper_mark_eV": -0.1}, "Pd 4d": {"electrons_per_atom": 9.3, "centre_eV": -4.71, "lower_mark_eV": -6.3, "upper_mark_eV": -2.9}, "Al 3p": {"electrons_per_atom": 2.1, "centre_eV": -4.24, "lower_mark_eV": -8.5, "upper_mark_eV": -1.0}}, "states_at_the_fermi_level_per_eV_per_atom": 0.37, "mean_states_per_eV_per_atom_in_ranges_from_the_fermi_level": {"−1.5 to 0 eV": 0.32, "−0.3 to 0 eV": 0.35, "0 to 0.3 eV": 0.39, "0 to 1.5 eV": 0.46}, "shares_at_the_fermi_level_percent": {"Al 3p": 43, "La 5d": 12, "Pd 4d": 8, "La 4f": 5, "the rest": 32}, "states_at_the_fermi_level_per_eV_per_atom_of_its_element": {"La 5d": 0.53, "La 4f": 0.2, "Pd 4d": 0.18, "Al 3p": 0.21}}, "structure": {"origin_choice": 2, "cell": {"a": 10.726, "c": 7.164}, "sites": [["La", "4a", 0, 0.75, 0.125], ["Pd", "8d", 0, 0, 0.5], ["Al", "4b", 0, 0.25, 0.375], ["Al", "32i", 0.1228, 0.0475, 0.1839]], "relaxed_in": "r²SCAN", "starting_structure": "a calculated one from the Alexandria database"}, "ground_state": {"method": "r²SCAN", "program": "our DFT code", "energy_above_hull_meV_per_atom": 41, "magnetic_order": "none"}, "notes_on_the_results": {"notes": ["Within 1.5 eV of the Fermi level the density of states, per eV and atom and averaged over about 0.1 eV, is highest (0.56) at the upper end of that range. Within 1.5 eV of the Fermi level it is lowest (0.24) at −1.05 eV."]}, "run_times": {"this_property": ["Our DFT code, r²SCAN single point with density of states (24 atoms, 6×6×6 k-mesh, 11×11×11 k-mesh for the density of states): 44 s on 16 vCPUs (AMD EPYC)."]}}